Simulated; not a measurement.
{"formula": "La3Ir2Si3", "space_group": "Cmcm", "property": "Bader charges", "method": {"name": "r²SCAN, with Bader's analysis of the density", "program": "our DFT code", "known_error": "In our tests on over 100 crystals, our DFT code's and VASP's mean charges of an element differed by 0.01 e in the median, and by about 0.3 e at most, in perchlorates, where our DFT code's match a calculation with all the electrons."}, "notes": ["Sites are numbered by element in the order of the structure's list, and are given only where an element's atoms differ by 0.05 e or more.", "A Bader charge is not an oxidation state: in a salt it's usually smaller, and in an alloy it also counts how the atoms share the space.", "Our own script averages the atoms' charges, and gives any maximum of the density on a bond between two like atoms of a non-metal or metalloid to those atoms.", "Electrons between the atoms, as in an electride, count as an atom's unless the density has a maximum there.", "The values leave out spin–orbit coupling."], "values": {"mean_charges_e": {"La": 1.43, "Ir": -1.92, "Si": -0.15}, "charges_of_unlike_sites_e": {"Si1": -0.9, "Si2": 0.22}, "mean_basin_volumes_Å3": {"La": 22.8, "Ir": 25.7, "Si": 19.9}}, "structure": {"cell": {"a": 4.223, "b": 11.524, "c": 14.74}, "sites": [["La", "4c", 0, 0.1471, 0.25], ["La", "8f", 0, 0.432, 0.1041], ["Ir", "8f", 0, 0.2805, 0.6065], ["Si", "4c", 0, 0.8424, 0.25], ["Si", "8f", 0, 0.1684, 0.0361]], "relaxed_in": "r²SCAN", "starting_structure": "a calculated one from the Alexandria database"}, "ground_state": {"method": "r²SCAN", "program": "our DFT code", "energy_above_hull_meV_per_atom": 92, "magnetic_order": "none"}, "run_times": {"this_property": ["Our DFT code, r²SCAN single point with Bader charges (16 atoms, 288 k-points): 31 s on 16 vCPUs (Intel Xeon)."]}}